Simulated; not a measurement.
{"formula": "HoAlO3", "space_group": "Pnma", "property": "band gap under pressure", "method": {"name": "r²SCAN, from cells of slightly less and more volume with the shape and atoms relaxed, at 0 K", "program": "our DFT code", "known_error": "In our tests of r²SCAN on nine mostly stiff crystals without moments, the gap's dE/d ln V was on average 1.0 eV from the measured one and its dE/dP 7 meV per GPa, though a soft crystal's error per GPa can be many times that; none of those tests used our PAW files with 4f in the core."}, "notes": ["With 4f held in the core, the band edges are those of the other electrons, and the real crystal may have a 4f level between them.", "The remaining notes are on the crystal's structure and ground state.", "Ho is calculated as trivalent, with its 4f electrons held in the core, so their moment and levels are left out. Its PAW file is pslibrary's, regenerated with an added f projector that was set by agreement with VASP.", "The gap in r²SCAN is usually too narrow, but the 4f levels that are left out, above all Pr's and Tb's, can really lie inside a wide gap, and make the real one narrower still."], "caution": "Some of these results are doubtful; see the notes after them.", "structure": {"cell": {"a": 5.322, "b": 7.346, "c": 5.146}, "sites": [["Ho", "4c", 0.0567, 0.25, 0.4863], ["Al", "4a", 0, 0, 0], ["O", "4c", 0.4764, 0.25, 0.588], ["O", "8d", 0.2048, 0.5463, 0.7044]], "relaxed_in": "r²SCAN", "starting_structure": "a measured one from the Crystallography Open Database"}, "values": {"gap_slope_with_pressure_meV_per_GPa": 9.6, "gap_slope_with_log_volume_eV": -2.07, "least_direct_gap_slope_with_log_volume_eV": null, "hydrostatic_bulk_modulus_GPa": 216}, "ground_state": {"method": "r²SCAN", "program": "our DFT code", "energy_above_hull_meV_per_atom": 0, "band_gap_eV": 6.55, "magnetic_order_without_4f_moments": "none"}, "notes_on_the_results": {"notes": ["With 2% less and more volume (steps of 0.02 in ln V), and the shape and atoms relaxed, the pressure changes by +4.49 and −4.14 GPa, which is a bulk modulus of 216 GPa. Each 1% of volume changes a by 0.40%, b by 0.33% and c by 0.28%.", "The r²SCAN gap changes by +40 meV when squeezed and by −43 meV when stretched, so dE/d ln V is −2.07 eV and dE/dP is 9.6 meV per GPa.", "The least direct gap changes by +33 meV when squeezed and by −44 meV when stretched. Those make no single slope. The squeezed side alone gives a dE/d ln V of −1.65 eV and the stretched side −2.19, and neither counts as a result.", "The remaining notes are on the crystal's structure and ground state.", "Learned potentials relaxed some other structures of this formula and put them higher, and DFT didn't calculate them, so one may still be lower."]}, "run_times": {"this_property": ["Our DFT code, r²SCAN relaxation in a fixed cell, 6 runs (20 atoms, 200 k-points): from 7 s (1 step) to 18 s (3 steps) on 16 vCPUs, summing to 73 s.", "Our DFT code, r²SCAN single point with band energies, 3 runs (20 atoms, 54 k-points, bands at 43 k-points): 12 to 14 s each on 4 vCPUs (AMD EPYC), summing to 39 s.", "Together these used 22 vCPU-minutes."]}}